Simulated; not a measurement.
{"formula": "AgBC4N4", "space_group": "P-43m", "property": "piezoelectric response", "method": {"name": "r²SCAN, from the Berry phases and stresses of strained cells, the Born charges and the vibrations at Γ, at 0 K", "program": "dft", "known_error": "In our tests of r²SCAN on three crystals like wurtzite, d₃₃ was 2 to 20% from the measured one, and a soft crystal's coefficients, or those whose electrons' and atoms' parts largely cancel, can be much further off."}, "notes": ["The coefficients are the independent ones of one domain, in Voigt's notation, with x along a and y in the plane of a and b. e is for a held strain, and d for a free crystal.", "The remaining notes are on the crystal's structure and ground state.", "The gap in r²SCAN is typically 20 to 30% too narrow, by our tests."], "caution": "Some of these results are doubtful; see the notes after them.", "structure": {"cell": {"a": 5.744}, "sites": [["Ag", "1a", 0, 0, 0], ["B", "1b", 0.5, 0.5, 0.5], ["C", "4e", 0.3408, 0.3408, 0.3408], ["N", "4e", 0.2251, 0.2251, 0.2251]], "relaxed_in": "r²SCAN", "starting_structure": "a calculated one from the Materials Project"}, "values": {"largest_longitudinal_e_C_per_m2": 0.05, "largest_longitudinal_d_pC_per_N": null, "largest_shear_d_pC_per_N": null, "size_of_hydrostatic_d_pC_per_N": 0.0, "largest_longitudinal_g_mV_m_per_N": null, "largest_thickness_coupling_k2_percent": 0.2, "largest_shear_thickness_coupling_k2_percent": null, "largest_clamped_film_e31f_C_per_m2": 0.06, "largest_harvesting_figure_GPa": 0.1, "e_C_per_m2": {"e14": 0.04}, "d_pC_per_N": null, "elastic_constants_GPa": {"C11": 38.8, "C12": 35.6, "C44": 4.8}}, "ground_state": {"method": "r²SCAN", "program": "dft", "energy_above_hull_meV_per_atom": 585, "magnetic_order": "none"}, "notes_on_the_results": {"notes": ["Strain coefficient, for a free crystal, as calculated but too unsure to count: d₁₄ = 9.1 pC/N.", "The longitudinal e is largest in size along [111], at +0.05 C/m². Of that, −0.05 comes from the electrons with the atoms held, and +0.10 from the atoms' shifts, to which the vibration at 87 cm⁻¹ (45% Ag, 43% N and 11% C, by kinetic energy) gives +0.26.", "A plate's most nearly longitudinal thickness vibration has a coupling k² of up to 0.2%, with the plate's normal along [111]. Along it, the static permittivity with the cell held is 3.1, and the stiffness against stretching is 43 GPa. A shear thickness vibration's k² is too unsure to count as a result, since a small error in the forces would change it by more than a quarter.", "In a film that its substrate holds in the plane, the transverse coefficient e₃₁,f, which is the charge on its faces for a stretch in the plane, is up to 0.06 C/m² in size, with the film's normal along (x, y, z) = (0.59, 0.59, 0.56). With that normal, e₃₁,f is −0.06 C/m² for any stretch in the plane. Of the −0.06, +0.06 comes from the electrons with the atoms held, and −0.12 from the atoms' shifts, to which the vibration at 87 cm⁻¹ (45% Ag, 43% N and 11% C, by kinetic energy) gives −0.33. The harvesting figure e₃₁,f²/ε is up to 0.1 GPa, with the normal along (x, y, z) = (0.59, 0.59, 0.56), where the film's relative permittivity is 3.1.", "The strain coefficients d are too unsure to count one by one, since together they would change by more than a quarter with C₁₁, C₂₂, … C₆₆ each 1 GPa stiffer and the vibrations stiffer by their likely error. Most of that change comes from the vibrations, the lowest of which is at 40 cm⁻¹. So stiffened, the largest longitudinal d would be 3.4 pC/N, a plate's largest voltage coefficient g would be 122 mV m/N and the largest shear coefficient would be 5.8 pC/N. The crystal isn't polar, so an equal pressure on all sides gives no polarisation.", "No total e here reaches 0.1 C/m², and two programs' values can differ by 0.02 C/m², so e and the figures that follow from it are rough.", "Those oversensitive figures came out as follows: the shear k² 1.4%, the largest longitudinal d 5.3 pC/N, a plate's largest g 187.8 mV m/N and the largest shear coefficient 9.1 pC/N."]}, "run_times": {"this_property": ["r²SCAN DFPT Γ-point phonons, permittivity and Born charges with their ground state (10 atoms, 54 k-points, further k-points of its own for the field's response): 56 s on 4 vCPUs (Intel Xeon Platinum 8488C).", "r²SCAN single point with Berry-phase polarisation, 3 runs (10 atoms, 5×5×5 k-mesh): 16 to 26 s each on 4 vCPUs (AMD EPYC), summing to 67 s.", "Together these used 8.2 vCPU-minutes."]}}